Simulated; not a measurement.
{"formula": "HfTiO4", "space_group": "Cmmm", "property": "elastic stiffness", "method": {"name": "r²SCAN, from the stresses under strains of about 1% with the atoms relaxed, at 0 K", "program": "dft", "known_error": "In our tests of r²SCAN on semiconductors and insulators without moments, the bulk modulus was typically 6% from the measured one (167 crystals), and the shear modulus 4%, mostly too high (57)."}, "notes": ["The constants are the independent ones, in Voigt's notation, with x along a and y in the plane of a and b.", "The first three moduli are a polycrystal's, as Hill's means of Reuss's and Voigt's bounds, and they give the sound speeds and the Debye temperature. The hydrostatic bulk modulus is a single crystal's, in the limit of zero pressure. The minimum conductivity is Cahill's estimate of what vibrations alone would carry in the same solid fully disordered, at high temperature, and isn't the crystal's.", "An elastically stable crystal can still have unstable vibrations.", "The values leave out spin–orbit coupling.", "The remaining notes are on the crystal's structure and ground state.", "The gap in r²SCAN is typically 20 to 30% too narrow, by our tests."], "structure": {"cell": {"a": 6.633, "b": 6.692, "c": 3.101}, "sites": [["Hf", "2a", 0, 0, 0], ["Ti", "2c", 0.5, 0, 0.5], ["O", "4h", 0.205, 0, 0.5], ["O", "4i", 0, 0.3129, 0]], "relaxed_in": "r²SCAN", "starting_structure": "a calculated one from the Alexandria database"}, "values": {"bulk_modulus_GPa": 232, "shear_modulus_GPa": 114, "young_modulus_GPa": 294, "poisson_ratio": 0.29, "elastically_stable": true, "elastic_constants_GPa": {"C11": 471, "C12": 20.9, "C13": 194, "C22": 482, "C23": 122, "C33": 487, "C44": 91.2, "C55": 145, "C66": 47.0}, "density_g_per_cm3": 7.01, "hydrostatic_bulk_modulus_GPa": 229, "bulk_modulus_bounds_GPa": [229, 235], "shear_modulus_bounds_GPa": [98.0, 130], "universal_anisotropy_index": 1.7, "bulk_over_shear_modulus": 2.03, "young_moduli_along_x_y_z_GPa": [392, 449, 381], "linear_compressibilities_along_x_y_z_per_TPa": [1.65, 1.76, 0.95], "longitudinal_sound_speed_km_per_s": 7.4, "transverse_sound_speed_km_per_s": 4.04, "mean_sound_speed_km_per_s": 4.5, "debye_temperature_K": 594, "minimum_lattice_thermal_conductivity_W_per_m_K": 1.7}, "measured": ["Measured on HfTiO4 (columbite-type (alpha-PbO2), disordered cations, Pbcn): bulk modulus 147 GPa (ceramic, 300 K, high-pressure x-ray diffraction).", "Measured on HfTiO4 (Pbcn): density 7.21 g/cm³."], "ground_state": {"method": "r²SCAN", "program": "dft", "energy_above_hull_meV_per_atom": 61, "magnetic_order": "none"}, "notes_on_the_results": {"notes": ["The remaining notes are on the crystal's structure and ground state.", "Another structure of this formula, one from the Materials Project in space group P1, lies 32 meV per atom below the crystal."]}, "run_times": {"this_property": ["r²SCAN relaxation in a fixed cell for the elastic constants, 7 runs (6 atoms, 252 k-points): from 7 s (1 step) to 17 s (4 steps) on 4 vCPUs (AMD EPYC), summing to 96 s."]}}